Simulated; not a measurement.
{"formula": "Mn(SO4)2", "space_group": "C2/m", "property": "effective masses", "method": {"name": "r²SCAN+U+rVV10 without spin–orbit coupling or phonons, as the bare bands' conductivity masses, averaged over each edge's carriers at 300 K", "program": "The DFT code and BoltzTraP2 26.3.1"}, "notes": ["A carrier's mass is the harmonic mean over directions.", "The distance to the next band is the least at one k-point, among the states within 0.1 eV of the edge.", "The moments are held in their order, which a real crystal may have lost at 300 K. Another order, even of nearly the same energy, can halve or double a heavy mass.", "These masses can depend strongly on the U, and with the same U two codes differed by a quarter in one of our tests. Real carriers in such a crystal may hop as small polarons, which are left out.", "The remaining notes are on the crystal's structure and ground state.", "In our tests on oxides, the gap in r²SCAN with a U missed measured ones by 0.5 eV on average, and was about as often too wide as too narrow.", "r²SCAN+U+rVV10 can choose the wrong magnetic order, or give one to a crystal that really has none."], "caution": "Some of these results are doubtful; see the notes after them.", "structure": {"cell": {"a": 9.196, "b": 6.656, "c": 4.486, "beta": 98.91}, "sites": [["Mn", "2a", 0, 0, 0], ["S", "4i", 0.1954, 0, 0.6547], ["O", "4i", 0.1641, 0, 0.3171], ["O", "4i", 0.3498, 0, 0.7463], ["O", "8j", 0.1126, 0.1724, 0.777]], "relaxed_in": "r²SCAN+U+rVV10 (U = 1.7 eV on Mn)", "starting_structure": "a calculated one from the Alexandria database"}, "values": {"electron_mass_mₑ": 16, "electron_masses_by_direction_mₑ": {"at 31° from [101]": 9.5, "at 7° from [10−1]": 16, "along b": 40}, "electron_density_of_states_mass_mₑ": 9.4, "effective_density_of_conduction_states_at_300_K_per_cm3": 7.2e+20, "distance_to_the_next_conduction_band_of_its_spin_eV": 0.32, "hole_mass_mₑ": 9.4, "hole_masses_by_direction_mₑ": {"at 6° from c": 5.0, "at 6° from the normal to the bc plane": 15, "along b": 19}, "hole_density_of_states_mass_mₑ": 17, "effective_density_of_valence_states_at_300_K_per_cm3": 1.7e+21, "distance_to_the_next_valence_band_of_its_spin_eV": 0.0}, "ground_state": {"method": "r²SCAN+U+rVV10", "program": "dft", "energy_above_hull_meV_per_atom": 63, "magnetic_order": "antiferromagnetic"}, "notes_on_the_results": {"notes": ["The magnetic cell is twice as large as the crystal's primitive cell. That folds the bands, so the next band can be the same one, brought from another wavevector.", "The remaining notes are on the crystal's structure and ground state.", "The crystal's relaxation moved far from the starting structure."], "on_the_method": {"known_error": "We have no test on magnets or on bands as narrow as its electrons' and holes', whose masses depend strongly on the functional and the U, and whose real carriers often hop as small polarons."}}, "run_times": {"this_property": ["r²SCAN+U+rVV10 single point with band energies, 6 runs (22 atoms, 144 k-points, spin-polarised): from 10 s (bands at 1 k-point) to 64 s (bands at 320 k-points) on 16 vCPUs (AMD EPYC), summing to 3.5 min.", "BoltzTraP2, band interpolation and Boltzmann transport (22 atoms, 18 bands, 338 irreducible k-points): 12 s on 4 vCPUs (AMD EPYC).", "Together these used 57 vCPU-minutes."]}}